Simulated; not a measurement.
{"formula": "Rb2S3", "space_group": "Cmc2_1", "property": "electronic permittivity and Born charges", "method": {"name": "HSE06 perturbation theory, with the ions held, on the structure from r²SCAN+rVV10", "program": "dft", "known_error": "In our tests of HSE06 on 19 crystals without moments, the electronic permittivity was typically 2% from the measured one, and at worst 35% too low."}, "notes": ["Those differ slightly, which adds to the error of any difference between the runs, and can by itself fail a check.", "The indices and the reflectance, at normal incidence, hold well below the gap and above the vibrations, and the polarisability is by Clausius and Mossotti's relation. A single permittivity is a mean over directions, and the single index and the reflectance follow from the mean electronic permittivity. The principal indices are listed lowest first, and the birefringence is their spread.", "Tensors have x along a and y in the plane of a and b, and a Born tensor is that of the atom at its site's listed position, with a row for each direction of the field. An element's sites are numbered in the structure's order.", "The structure's stability wasn't tested in HSE06.", "The remaining notes are on the crystal's structure and ground state.", "The gap in r²SCAN+rVV10 is typically 20 to 30% too narrow, by our tests."], "caution": "Some of these results are doubtful; see the notes after them.", "values": {"electronic_permittivity": 3.48, "refractive_index": 1.86, "principal_refractive_indices": [1.745, 1.817, 2.019], "birefringence": 0.274, "reflectance_below_the_gap": 0.091, "electronic_polarisability_Å3_per_formula_unit": 15.9, "electronic_permittivity_tensor": [[4.08, 0, 0], [0, 3.05, 0], [0, 0, 3.3]], "born_charges_e": [{"site": "Rb1", "mean": 1.25, "tensor": [[1.3, 0, 0], [0, 1.34, -0.01], [0, -0.01, 1.12]]}, {"site": "Rb2", "mean": 1.15, "tensor": [[0.97, 0, 0], [0, 1.3, 0.05], [0, 0.06, 1.18]]}, {"site": "S1", "mean": 0.09, "tensor": [[1.09, 0, 0], [0, -0.62, 0.28], [0, 0.3, -0.21]]}, {"site": "S2", "mean": -1.25, "tensor": [[-1.68, -0.26, -0.41], [-0.07, -1.01, -0.05], [-0.04, -0.08, -1.05]]}]}, "structure": {"cell": {"a": 7.449, "b": 10.387, "c": 7.616}, "sites": [["Rb", "4a", 0, 0.0733, 0], ["Rb", "4a", 0, 0.3957, 0.2258], ["S", "4a", 0, 0.2949, 0.6869], ["S", "8b", 0.2248, 0.3383, 0.8406]], "relaxed_in": "r²SCAN+rVV10", "starting_structure": "a measured one from the Crystallography Open Database"}, "ground_state": {"method": "r²SCAN+rVV10", "program": "dft", "energy_above_hull_meV_per_atom": 0, "magnetic_order": "none"}, "notes_on_the_results": {"notes": ["The field's k-mesh was a little too coarse. So HSE06's response is corrected by two thirds of the change that r²SCAN shows from that mesh to a converged one, since HSE06's electronic permittivity changed by about that share in our tests. Uncorrected, the mean electronic permittivity is 3.41.", "The remaining notes are on the crystal's structure and ground state.", "Learned potentials relaxed some other structures of this formula and put them higher, and DFT didn't calculate them, so one may still be lower."]}, "run_times": {"this_property": ["HSE06 single point (10 atoms, 16 k-points): 11 s on 16 vCPUs (AMD EPYC).", "HSE06 DFPT permittivity and Born charges with their ground state (10 atoms, 16 k-points): 10 min on 16 vCPUs (AMD EPYC).", "r²SCAN DFPT permittivity and Born charges with their ground state (10 atoms, 16 k-points): 60 s on 4 vCPUs (AMD EPYC).", "r²SCAN DFPT permittivity and Born charges with their ground state (10 atoms, 60 k-points, further k-points of its own for the field's response): 21 s on 16 vCPUs (AMD EPYC).", "Together these used 2.9 vCPU-hours."]}}